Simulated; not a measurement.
{"formula": "C8H11N5O4", "space_group": "P-1", "property": "refractive index and optical absorption", "method": {"name": "r²SCAN+rVV10 by independent particles, moved to HSE06's gap, without excitons, local fields, phonons or spin–orbit coupling", "program": "dft", "known_error": "In our tests on three crystals of molecules or rare-gas atoms the refractive index was 6 to 9% too high, partly because their relaxed cells are denser than the measured ones."}, "notes": ["Local fields, which are strong in a molecule or a molecular ion, would lower the index most along its bonds, and can halve the birefringence, though they hardly changed a carbonate's.", "The onsets rest on HSE06's gap, which is too narrow in such crystals, and leave out excitons, which lower a real edge and so take back much of that error, or reverse it. In our two tests, that gap lay 0.3 and 0.4 eV above the measured edge of absorption.", "Coordinates of k are in the reciprocal axes of the conventional cell.", "The remaining notes are on the crystal's structure and ground state.", "In a crystal of molecules, the gap in r²SCAN+rVV10 was typically 35 to 45% narrower than by G₀W₀ in our tests."], "values": {"refractive_index_at_long_wavelengths": 1.72, "electronic_permittivity": 2.98, "refractive_index_at_589_nm": 1.76, "refractive_index_at_589_nm_by_polarisation": {"at 29° from a": 1.49, "at 42° from b": 1.76, "at 41° from c": 2.0}, "birefringence_at_long_wavelengths": 0.458, "birefringence_at_589_nm": 0.507, "abbe_number": 26, "onset_of_direct_absorption_at_1_per_μm_eV": 4.6, "onset_above_band_gap_eV": 0.03, "onset_of_direct_absorption_at_10_per_μm_eV": 4.66, "direct_absorption_at_589_nm_per_μm": 0, "efficiency_of_an_ideal_solar_cell_0.5_μm_thick_by_direct_absorption_percent": 0.0}, "structure": {"cell": {"a": 6.954, "b": 8.035, "c": 9.047, "alpha": 97.55, "beta": 99.72, "gamma": 94.16}, "sites": [["C", "2i", -0.0099, 0.0799, 0.189], ["C", "2i", 0.0827, 0.7596, 0.8519], ["C", "2i", 0.0931, 0.0473, 0.3193], ["C", "2i", 0.1592, 0.1557, 0.4673], ["C", "2i", 0.3071, 0.3386, 0.9711], ["C", "2i", 0.3305, 0.6209, 0.3312], ["C", "2i", 0.3544, 0.4705, 0.2245], ["C", "2i", 0.4493, 0.2099, 0.1652], ["H", "2i", 0.0405, 0.0239, 0.9033], ["H", "2i", 0.0111, 0.3334, 0.3941], ["H", "2i", 0.138, 0.9211, 0.321], ["H", "2i", 0.1836, 0.4507, 0.7928], ["H", "2i", 0.1757, 0.6218, 0.3405], ["H", "2i", 0.2264, 0.5812, 0.0388], ["H", "2i", 0.2604, 0.2491, 0.7456], ["H", "2i", 0.4166, 0.6177, 0.4429], ["H", "2i", 0.3744, 0.736, 0.2883], ["H", "2i", 0.4176, 0.9232, 0.6769], ["H", "2i", 0.4508, 0.0216, 0.8654], ["O", "2i", 0.0821, 0.6357, 0.7479], ["O", "2i", 0.0948, 0.3036, 0.4938], ["O", "2i", 0.1403, 0.7546, 0.99], ["O", "2i", 0.2697, 0.1009, 0.5674], ["N", "2i", 0.2442, 0.3458, 0.8266], ["N", "2i", 0.2884, 0.4738, 0.0751], ["N", "2i", 0.389, 0.2046, 0.0152], ["N", "2i", 0.4342, 0.3413, 0.2737], ["N", "2i", 0.4702, 0.9223, 0.7879]], "relaxed_in": "r²SCAN+rVV10", "starting_structure": "a measured one from the Crystallography Open Database"}, "ground_state": {"method": "r²SCAN+rVV10", "program": "dft", "energy_above_hull_meV_per_atom": 133, "magnetic_order": "none"}, "notes_on_the_results": {"notes": ["Every transition is moved up by 1.01 eV, which makes the least direct gap 4.60 eV, as in HSE06. The band gap in HSE06 is 4.58 eV, and without phonons nothing is absorbed between the two.", "The transition across r²SCAN+rVV10's least direct gap, at a point near k = (−0.03, 0.28, 0.21), is weak: its Kane energy 2|p|²/m is 0.20 eV, as a mean over polarisations. That is summed over the 2 transitions within about 0.03 eV of the lowest. The first transition at that point whose mean Kane energy is 1 eV or more lies 1.32 eV higher. But absorption is strong just above that gap, so the transition across the least direct gap doesn't describe the edge.", "Some polarisation reaches 1 per μm at 4.60 eV, and at 4.69 eV all of them do, a spread of 0.09 eV. The first polarisation lies at 40° from a and the last at 26° from b, 83° apart.", "Up to 12 eV, the mean ε₂, smoothed by 0.1 eV, has 6 peaks, of which the lowest in energy and the most prominent are 1.9 at 4.9 eV, 3.2 at 5.7 eV, 3.9 at 6.6 eV and 2.2 at 8.0 eV.", "The remaining notes are on the crystal's structure and ground state.", "Its volume ends 8% smaller than in the measured structure from which it began. The calculation leaves out thermal and zero-point expansion."]}, "run_times": {"this_property": ["HSE06 single point with band energies (56 atoms, 12 k-points, bands at 8 k-points): 23 s on 16 vCPUs (AMD EPYC).", "r²SCAN+rVV10 single point with independent-particle optics (56 atoms, 36 k-points, 18-point k-mesh for the optics, 218 bands, k·p interpolation between the k-points): 89 s on 16 vCPUs (Intel Xeon).", "r²SCAN+rVV10 single point with independent-particle optics (56 atoms, 36 k-points, 1 k-point for the optics, 82 empty bands): 26 s on 16 vCPUs (AMD EPYC).", "Together these used 37 vCPU-minutes."]}}